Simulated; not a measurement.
{"formula": "YB6", "space_group": "Pm-3m", "property": "vacancy", "of": {"defect": "Y vacancy", "charge": 0}, "method": {"name": "r²SCAN supercell, relaxed in a fixed cell", "program": "dft", "known_error": "In 25 pure metals the vacancy's energy was 0.3 eV from the measured one on average and up to 1.1 eV off; no alloy or metallic compound was checked, and of magnetic compounds only two oxides, whose O vacancies were 0.3 and 0.9 eV too high."}, "notes": ["It is in a supercell of 84 atoms that repeats every 10.0 Å.", "Its cell was run without spin, so no moment was looked for.", "In the compound the chemical potential of Y is at most its element's, and wherever it is lower, the vacancy costs less by as much."], "structure": {"cell": {"a": 4.089}, "sites": [["Y", "1a", 0, 0, 0], ["B", "6f", 0.1989, 0.5, 0.5]], "relaxed_in": "r²SCAN", "starting_structure": "a calculated one from the Materials Project"}, "values": {"formation_energy_with_its_atom_put_in_its_element_eV": 2.38, "the_same_with_no_atom_moved_eV": 2.47, "element_as": "hcp Y (space group P6_3/mmc, ferromagnetic in r²SCAN, unlike the real metal; the moments lower it by about 40 meV per atom)", "change_of_net_moment_muB": null}, "ground_state": {"method": "r²SCAN", "program": "dft", "energy_above_hull_meV_per_atom": 13, "magnetic_order": "none"}, "notes_on_the_results": {"notes": ["Relaxing moves the nearest atoms: 24 B by under 0.01 Å on average.", "A learned potential (PET-OMat) gave DFT its first guess, and found no other low minimum by pushing the atoms around this vacancy."]}, "run_times": {"this_property": ["The learned potential PET-OMat, relaxations of a supercell with a vacancy (83 atoms, 1 defect position): 64 s on 16 vCPUs (AMD EPYC).", "r²SCAN relaxation in a fixed cell, 2 runs (3×3×3 k-mesh): 21 s (83 atoms, 5 steps) and 21 s (84 atoms, 4 steps) on 16 vCPUs (AMD EPYC).", "r²SCAN single point, 2 runs (7 atoms): 4 s (324 k-points) and 11 s (2,304 k-points) on 4 vCPUs (AMD EPYC).", "r²SCAN single point, 2 runs (83 atoms): 14 s (3×3×3 k-mesh) and 68 s (192 k-points) on 16 vCPUs (AMD EPYC).", "Together these used 51 vCPU-minutes.", "Its runs, timed or not, include those on the perfect crystal, but not any shared ones behind its element's energy."]}}